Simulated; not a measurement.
{"stack_from_the_bottom_up": "N-terminated rock-salt TaN(111) | Al(111)", "subject": "The electrical resistance and the adhesion of a clean, sharp join of two conductors, as at the floor of a via in a chip's wiring.", "series": ["Sharp joins of Al and rock-salt TaN (what changes is their faces or their orientation, and with those the strains of the match)", "Sharp joins with N-terminated rock-salt TaN(111) (what changes is the other conductor, and with it the match of the lattices)", "Sharp joins with Al(111) (what changes is the other conductor, and with it the match of the lattices)"], "method": {"structure": "Plane-wave PAW r²SCAN in our DFT code, at 0 K, with a smooth cutoff centred on 510 eV and no spin–orbit coupling. The slab has 181 atoms and 110 Å², with vacuum beyond it and a dipole correction. Its crystals share one plane lattice, at which each bulk was relaxed along the normal. Each lead's outer planes keep that bulk's spacing, and the upper ones move as one block. The rest was relaxed with 8 k-points in the plane and 0.2 eV of Gaussian smearing, without spin.", "search": "The search had two stages. In the first, the learned potentials PET-MAD-XS and PET-MAD tried 450 relaxations and short anneals. Those varied each crystal's translation and twin, and the number of each lead's atoms at its face (by whole formula units), which come from or go to its bulk. They kept only unmixed forms whose crystals stayed near their sites beneath their outermost atoms, of which r²SCAN relaxed 8. But this face of TaN can rebuild, so in the second stage it relaxed 10 starts that were made by a fixed rule. Under a perfect face of the conductor, one Ta atom of the outer plane, or about a third, two thirds or all of them, were lifted 1.9 Å, through the N plane. In another start that N plane was slipped sideways. One more Ta was lifted in the first stage's lowest form, and in the second's for as long as that gained. A slip that ended low was tried with the first stage's other counts of atoms too. On the relaxations' k-points the second stage's lowest ended 0.12 J/m² (7.4% of the work that is given) under the first's, and the lowest on finer k-points is given. Each of those starts had one translation and twin, so a lower form may well exist, and no barrier to rebuilding was calculated. The quoted tests of the search, the relaxed depth and the occupations don't cover a rebuilt form such as this one. The faces' cuts, their orientation and the repeat were chosen, and no deeper mixing or reaction was tried.", "resistance": "Landauer transmission at zero bias between two semi-infinite perfect crystals, from plane-wave PAW DFT in our DFT code, in r²SCAN, PBEsol, LAK (the meta-GGA of Lebeda, Aschebrock and Kümmel) and PBEsol+SOC (with spin–orbit coupling), all on one structure. The junction's potential comes from a slab of 362 atoms, with about 15 Å or more of each crystal, k-points that span 38 Å or more, a Gaussian smearing of 0.1 eV and no search for lower electronic states. Each crystal's potential comes from a bulk run of its own. The plane waves fade out smoothly around 510 eV in r²SCAN, 480 eV in PBEsol, 570 eV in LAK and 480 eV in PBEsol+SOC. The conductance per area, G, is averaged over the electrons' energies at 300 K, with the atoms at rest, and is summed over 52 inequivalent k-points in r²SCAN, on a fixed mesh of 10×10. With G₁ and G₂ the perfect crystals' ballistic conductances, the specific resistance is 1/G − (1/G₁ + 1/G₂)/2, a formula that takes the arriving electrons' directions to be randomised. 1 fΩ m² is 10⁻¹⁵ Ω m².", "adhesion": "The work of adhesion parts two materials. A bare lead is left with a perfect, pure face, for which any atoms come from or go to its bulk. The lower TaN was also relaxed bare from its form in the stack, which ended 0.18 J/m² (11.8% of the work) over that face. Each half keeps the stack's plane lattice, and was shaken and relaxed by r²SCAN, with no search for reconstructions. The energies are single points with 16 k-points and 0.15 eV of smearing, extrapolated to none, each with a search for lower electronic states, which tries other magnetic orders in r²SCAN only. PBEsol and RPBE use r²SCAN's structures, scaled evenly to their own mean volume of the two leads."}, "checks_and_errors": {"resistance": "This method missed its lab check. On sharp joins of 27 pairs of elemental metals, the main method differed from the resistances measured in cold, mostly sputtered multilayers by a factor of 1.8 on average, with 16 too high, and several off by over threefold. A magnet counted by a quarter of the sum of its two spins' resistances. Without the 4 pairs that mix most in those samples the mean factor was 1.6. Where two pairs' measurements differ by over 75%, it ordered them rightly 83% of the time. Through a layer of h-BN it was many orders of magnitude under the one measurement, whose transferred sheet may not have been in clean contact. We found no usable measurement for a conducting liner, a residue or a compound's join. As a second code, SIESTA with TBtrans repeated 88 of our smaller junctions in PBEsol, on the same structures and by the same formula. Of those, 53 had a liner or residue, and 81 were drawn at random. It gave no result on 2 more. It hadn't finished 2 more. Our DFT code's whole resistance differed from SIESTA's by a median 1.9%, and by at most 17%.", "adhesion": "Works of adhesion missed our lab check, on 12 similar pairs, nearly all with Cu. Clean cells at 0 K differed from the measurements, most of which were made hot, by 99% of their size on average (10 too high).", "our_tests_of_these_stacks": "In 12 stacks, longer leads with refined k-points moved the resistance by under 4%, but by 9% through graphene. In eight, denser k-points moved the work by under 1%. Relaxing 4 Å more of each lead moved the work by up to 3%, and the resistance by up to 4% in six joins and by 5, 9 and 21% through three crystalline films. In 12 joins drawn at random, a search of twice the effort from another seed found a form over 0.01 J/m² lower once, by 0.02 J/m². Another orientation can change both values far more. ", "limits": "A real join is often rough, mixed or contaminated. A small repeat has no widely spaced misfit dislocations, and fixes the crystals' orientation and strain. Rock-salt TaN is an exception to that test of the relaxed depth. Against most of our conductors the main method rebuilds this face of TaN, which can raise the resistance severalfold or more, while PBEsol often prefers it whole. A real interface needn't reach its lowest form, so the values are only a rough guide to one."}, "layers_in_r²SCAN": {"lower TaN": {"crystal": "rock salt", "surface_cells": 13, "principal_strains_in_the_plane_percent": [0.4, 0.4], "strain_along_the_normal_percent": -0.6}, "upper Al": {"crystal": "fcc", "surface_cells": 16, "principal_strains_in_the_plane_percent": [-0.4, -0.4], "strain_along_the_normal_percent": 0.3, "least_angle_between_its_closest_rows_of_metal_atoms_and_those_of_the_crystal_below_deg": 14}, "atoms_added_to_the_lower_and_the_upper_lead's_perfect_face": [0, -3]}, "resistance": {"by_method": {"r²SCAN": {"conductance_per_fOhm_m2": 0.1856, "perfect_crystal's_ballistic_conductance_per_fOhm_m2": {"lower TaN": 1.67, "upper Al": 1.42}, "percent_of_channels_reflected": {"lower TaN": 88.9, "upper Al": 86.9}, "percent_that_must_reflect_for_want_of_a_channel_at_the_same_wavevector_of_this_cell": {"lower TaN": 16.0, "upper Al": 1.0}, "change_in_the_resistance_on_every_other_k_point_percent": -0.1}, "PBEsol": {"conductance_per_fOhm_m2": 0.2115, "perfect_crystal's_ballistic_conductance_per_fOhm_m2": {"lower TaN": 1.68, "upper Al": 1.48}, "percent_of_channels_reflected": {"lower TaN": 87.4, "upper Al": 85.7}, "percent_that_must_reflect_for_want_of_a_channel_at_the_same_wavevector_of_this_cell": {"lower TaN": 12.0, "upper Al": 0.0}, "change_in_the_resistance_on_every_other_k_point_percent": -0.3}, "LAK": {"conductance_per_fOhm_m2": 0.1727, "perfect_crystal's_ballistic_conductance_per_fOhm_m2": {"lower TaN": 1.67, "upper Al": 1.39}, "percent_of_channels_reflected": {"lower TaN": 89.7, "upper Al": 87.6}, "percent_that_must_reflect_for_want_of_a_channel_at_the_same_wavevector_of_this_cell": {"lower TaN": 17.0, "upper Al": 0.0}, "change_in_the_resistance_on_every_other_k_point_percent": -0.4}, "PBEsol+SOC": {"conductance_per_fOhm_m2": 0.2112, "perfect_crystal's_ballistic_conductance_per_fOhm_m2": {"lower TaN": 1.57, "upper Al": 1.48}, "percent_of_channels_reflected": {"lower TaN": 86.5, "upper Al": 85.7}, "percent_that_must_reflect_for_want_of_a_channel_at_the_same_wavevector_of_this_cell": {"lower TaN": 7.0, "upper Al": 1.0}, "change_in_the_resistance_on_every_other_k_point_percent": 0.6}}, "range_across_methods_as_percent_of_their_mean": 23.4, "what_it_adds_to_a_via_of_10_by_10_nm_in_r²SCAN_ohm": 47.3, "specific_resistance_if_the_join_scattered_every_electron_at_random_from_r²SCAN's_leads_fOhm_m2": 0.652, "from_a_separate_search_with_only_the_TaN's_outer_two_planes_free": {"form": "It's that search's lowest form with whole leads, whereas the given form is rebuilt, so the two differ in more than their depth.", "atoms_added_to_the_lower_and_the_upper_lead's_perfect_face": [0, -3]}}, "adhesion": {"lower TaN | upper Al": {"work_of_adhesion_J_m2": {"r²SCAN": 1.56, "PBEsol": 1.76, "RPBE": 1.0}, "work_functions_of_the_parted_faces_in_r²SCAN_eV": {"lower half": 5.32, "upper half": 4.13}}}, "other_low_forms": [{"r²SCAN_energy_over_the_given_form_J_m2": 0.11, "PBEsol_single_point_energy_over_the_given_form_J_m2": 0.058, "RPBE_single_point_energy_over_the_given_form_J_m2": 0.034, "notes": ["It's the lowest relaxed form whose crystals are whole, and rebuilt ones that aren't listed may lie under it."]}, {"r²SCAN_energy_over_the_given_form_J_m2": 0.115, "notes": ["Its crystals are whole."]}], "with_copper_for_comparison": {"N-terminated rock-salt TaN(111) | Cu(111)": {"work_of_adhesion_J_m2": {"r²SCAN": 1.37, "PBEsol": 1.19, "RPBE": 0.79}, "notes": ["It's that search's lowest form with whole leads, whereas the given form is rebuilt, so the two differ in more than their depth.", "Its TaN's face is rebuilt, and its lowest whole form has 2.51 fΩ m² in r²SCAN.", "In r²SCAN a form that is only 0.008 J/m² higher has 1.32 times this resistance, so the value hangs on which of them forms."]}, "Cu(111) | Al(111)": {"work_of_adhesion_J_m2": {"r²SCAN": 2.55, "PBEsol": 2.68, "RPBE": 1.96}}}, "bonds_and_charges_in_r²SCAN": {"lower TaN | upper Al": {"spacing_of_the_two_first_layers_A": 1.83, "their_ranges_of_heights_A": [0.05, 0.04], "pairs_of_the_two_materials": {"N-Al": {"shortest_A": 1.84, "within_2.3_A": {"per_nm2": 11.9, "mean_A": 1.85}}, "Ta-Al": {"shortest_A": 3.31}}, "atoms_at_the_interface": {"lower TaN": {"N": {"atoms": 13}}, "upper Al": {"Al": {"atoms": 13}}}}, "the leads' deeper relaxed planes": {"lower TaN": {"Ta": {"atoms": 26}, "N": {"atoms": 26}}, "upper Al": {"Al": {"atoms": 32}}}}, "notes": ["At the TaN's face with the upper Al, the outer N atoms have slipped sideways, to lie nearly over the next N plane's, as in WC-type TaN.", "Its work is counted to the lower of two forms of the bare TaN, rebuilt or as cut, and so needn't be that of a quick cleavage. No cut within the TaN was tried, and one may be weaker."], "structure": {"about": "The relaxed slab. Its first 39 atoms and its next 32 are perfect crystal, which the lower and the upper lead continue.", "cell_A": [[11.2539, 0.0, 0.0], [-5.627, 9.7462, 0.0], [0.0, 0.0, 34.0]], "atoms_A": [["Ta", 7.358, 3.749, 9.024], ["Ta", 6.493, 6.747, 9.024], ["Ta", 0.0, 0.0, 9.024], ["Ta", -0.866, 2.999, 9.024], ["Ta", -1.731, 5.998, 9.024], ["Ta", -2.597, 8.996, 9.024], ["Ta", 2.164, 2.249, 9.024], ["Ta", 1.299, 5.248, 9.024], ["Ta", 0.433, 8.247, 9.024], ["Ta", 5.194, 1.499, 9.024], ["Ta", 4.328, 4.498, 9.024], ["Ta", 3.463, 7.497, 9.024], ["Ta", 8.224, 0.75, 9.024], ["N", 7.791, 5.498, 7.762], ["N", -4.328, 8.497, 7.762], ["N", 0.433, 1.749, 7.762], ["N", -0.433, 4.748, 7.762], ["N", -1.299, 7.747, 7.762], ["N", 3.463, 1.0, 7.762], ["N", 2.597, 3.998, 7.762], ["N", 1.731, 6.997, 7.762], ["N", 6.493, 0.25, 7.762], ["N", 5.627, 3.249, 7.762], ["N", 4.761, 6.248, 7.762], ["N", 3.896, 9.246, 7.762], ["N", 8.657, 2.499, 7.762], ["Ta", 6.06, 4.998, 6.5], ["Ta", 5.194, 7.997, 6.5], ["Ta", 9.955, 1.25, 6.5], ["Ta", -2.164, 4.248, 6.5], ["Ta", -3.03, 7.247, 6.5], ["Ta", 1.731, 0.5, 6.5], ["Ta", 0.866, 3.499, 6.5], ["Ta", 0.0, 6.497, 6.5], ["Ta", -0.866, 9.496, 6.5], ["Ta", 3.896, 2.749, 6.5], ["Ta", 3.03, 5.748, 6.5], ["Ta", 2.164, 8.747, 6.5], ["Ta", 6.925, 1.999, 6.5], ["Al", 3.162, 0.475, 24.067], ["Al", 5.975, 0.475, 24.067], ["Al", 8.789, 0.475, 24.067], ["Al", 0.348, 0.475, 24.067], ["Al", -3.872, 7.784, 24.067], ["Al", -1.058, 7.784, 24.067], ["Al", 1.755, 7.784, 24.067], ["Al", 4.569, 7.784, 24.067], ["Al", 5.975, 5.348, 24.067], ["Al", -2.465, 5.348, 24.067], ["Al", 0.348, 5.348, 24.067], ["Al", 3.162, 5.348, 24.067], ["Al", 4.569, 2.911, 24.067], ["Al", 7.382, 2.911, 24.067], ["Al", -1.058, 2.911, 24.067], ["Al", 1.755, 2.911, 24.067], ["Al", -3.872, 9.409, 26.38], ["Al", -1.058, 9.409, 26.38], ["Al", 1.755, 9.409, 26.38], ["Al", 4.569, 9.409, 26.38], ["Al", 5.975, 6.972, 26.38], ["Al", -2.465, 6.972, 26.38], ["Al", 0.348, 6.972, 26.38], ["Al", 3.162, 6.972, 26.38], ["Al", 4.569, 4.535, 26.38], ["Al", 7.382, 4.535, 26.38], ["Al", -1.058, 4.535, 26.38], ["Al", 1.755, 4.535, 26.38], ["Al", 3.162, 2.099, 26.38], ["Al", 5.975, 2.099, 26.38], ["Al", 8.789, 2.099, 26.38], ["Al", 0.348, 2.099, 26.38], ["N", -0.884, 3.0, 15.316], ["N", -1.76, 5.97, 15.348], ["N", -2.613, 8.989, 15.324], ["N", 2.121, 2.281, 15.363], ["N", 1.276, 5.28, 15.319], ["N", 0.418, 8.248, 15.328], ["N", 5.157, 1.491, 15.342], ["N", 4.316, 4.499, 15.339], ["N", 3.465, 7.502, 15.341], ["N", 8.239, 0.738, 15.369], ["N", 7.328, 3.719, 15.338], ["N", 6.492, 6.742, 15.337], ["N", 0.011, -0.001, 15.324], ["Ta", 9.938, 1.258, 14.152], ["Ta", -2.171, 4.24, 14.15], ["Ta", -3.033, 7.236, 14.165], ["Ta", 1.727, 0.519, 14.164], ["Ta", 0.841, 3.501, 14.15], ["Ta", -0.031, 6.498, 14.151], ["Ta", -0.884, 9.494, 14.143], ["Ta", 3.866, 2.748, 14.179], ["Ta", 3.02, 5.764, 14.154], ["Ta", 2.157, 8.753, 14.184], ["Ta", 6.915, 1.975, 14.181], ["Ta", 6.04, 4.984, 14.167], ["Ta", 5.201, 7.994, 14.15], ["N", -0.876, 3.003, 12.709], ["N", -1.79, 6.023, 12.833], ["N", -2.536, 9.023, 12.737], ["N", 2.195, 2.263, 12.851], ["N", 1.263, 5.154, 12.75], ["N", 0.358, 8.3, 12.744], ["N", 5.168, 1.413, 12.75], ["N", 4.247, 4.562, 12.765], ["N", 3.547, 7.535, 12.76], ["N", 8.174, 0.703, 12.861], ["N", 7.438, 3.768, 12.762], ["N", 6.47, 6.64, 12.773], ["N", 11.176, 0.08, 12.758], ["Ta", 8.635, 2.306, 11.459], ["Ta", 7.874, 5.56, 11.377], ["Ta", -4.367, 8.496, 11.831], ["Ta", 0.605, 1.821, 11.44], ["Ta", -0.588, 4.882, 11.436], ["Ta", -1.328, 7.623, 11.378], ["Ta", 3.365, 1.092, 11.384], ["Ta", 2.57, 3.866, 11.391], ["Ta", 1.737, 6.985, 11.838], ["Ta", 6.593, 0.268, 11.372], ["Ta", 5.627, 3.257, 11.85], ["Ta", 4.787, 6.254, 11.3], ["Ta", 3.776, 9.372, 11.406], ["N", -2.21, 4.112, 10.285], ["N", -3.188, 7.42, 10.315], ["N", 1.667, 0.324, 10.305], ["N", 0.758, 3.601, 10.272], ["N", 0.195, 6.536, 10.304], ["N", -0.882, 9.496, 10.292], ["N", 4.111, 2.81, 10.314], ["N", 2.915, 5.775, 10.337], ["N", 2.124, 8.528, 10.314], ["N", 6.809, 2.139, 10.316], ["N", 6.083, 4.841, 10.329], ["N", 5.254, 8.112, 10.332], ["N", 10.086, 1.294, 10.257], ["Al", 6.075, 2.18, 19.418], ["Al", 8.792, 2.176, 19.373], ["Al", 0.354, 2.049, 19.369], ["Al", 3.262, 2.074, 19.45], ["Al", -1.04, 9.432, 19.326], ["Al", 1.704, 9.368, 19.399], ["Al", 4.44, 9.398, 19.414], ["Al", -3.927, 9.436, 19.416], ["Al", -2.532, 7.073, 19.424], ["Al", 0.308, 6.902, 19.389], ["Al", 3.064, 6.878, 19.527], ["Al", 5.845, 7.049, 19.563], ["Al", 7.402, 4.696, 19.458], ["Al", -1.012, 4.536, 19.432], ["Al", 1.826, 4.422, 19.504], ["Al", 4.639, 4.534, 19.659], ["Al", 4.587, 1.271, 21.762], ["Al", 7.385, 1.293, 21.736], ["Al", 10.181, 1.296, 21.737], ["Al", 1.754, 1.277, 21.747], ["Al", -2.464, 8.61, 21.766], ["Al", 0.334, 8.592, 21.752], ["Al", 3.132, 8.603, 21.767], ["Al", 5.957, 8.628, 21.784], ["Al", 7.383, 6.189, 21.795], ["Al", -1.063, 6.168, 21.759], ["Al", 1.726, 6.144, 21.792], ["Al", 4.549, 6.176, 21.835], ["Al", 6.021, 3.719, 21.807], ["Al", 8.805, 3.744, 21.75], ["Al", 0.352, 3.7, 21.764], ["Al", 3.171, 3.692, 21.819], ["Al", 1.134, 5.424, 17.156], ["Al", 0.432, 8.375, 17.163], ["Al", 4.877, 1.522, 17.165], ["Al", 4.001, 4.647, 17.154], ["Al", 3.875, 7.593, 17.151], ["Al", 8.456, 0.62, 17.192], ["Al", 7.308, 3.433, 17.163], ["Al", 6.663, 6.48, 17.161], ["Al", 0.189, 0.096, 17.16], ["Al", -0.94, 3.0, 17.16], ["Al", -1.777, 5.847, 17.186], ["Al", -2.611, 8.816, 17.16], ["Al", 1.981, 2.558, 17.184]]}, "run_times": ["r²SCAN relaxation of a bulk crystal, in our DFT code, 2 runs (1 to 2 atoms): 4 to 6 s each on 8 vCPUs (AMD EPYC).", "r²SCAN relaxation of the bulk crystals on their common plane lattice, in our DFT code (2 atoms): 24 s on 16 vCPUs (Intel Xeon Platinum 8488C).", "search for the stack's forms with the learned potentials PET-MAD-XS and PET-MAD, 4 runs (181 atoms): 1,294 to 2,434 s each on 16 vCPUs (AMD EPYC).", "r²SCAN relaxation of the stack, in our DFT code, 22 runs (178 to 184 atoms): 38 to 160 s each on one H100.", "r²SCAN single point of a strained bulk crystal, in our DFT code (1 atoms): 12 s on 16 vCPUs (Intel Xeon 6975P-C).", "r²SCAN relaxation of the stack, in our DFT code, which ended unfinished, 2 runs (184 atoms): 170 to 247 s each on one H100.", "r²SCAN single point, in our DFT code, 4 runs (104 to 181 atoms): 67 to 93 s each on one H100.", "r²SCAN relaxation of one of the parted halves, in our DFT code, 2 runs (80 to 104 atoms): 10 to 57 s each on one H100.", "r²SCAN relaxation of one of the parted halves, in our DFT code (104 atoms): 634 s on 16 vCPUs (AMD EPYC).", "r²SCAN single point, in our DFT code, in which at least one calculation stopped for want of memory: 776 s on 16 vCPUs (AMD EPYC).", "PBEsol relaxation of a bulk crystal, in our DFT code (2 atoms): 8 s on 16 vCPUs (Intel Xeon 6975P-C).", "PBEsol relaxation of a bulk crystal, in our DFT code (1 atoms): 5 s on 8 vCPUs (AMD EPYC).", "PBEsol single point, in our DFT code, in which at least one calculation stopped for want of memory: 231 s on 16 vCPUs (AMD EPYC).", "PBEsol single point, in our DFT code, 3 runs (104 to 181 atoms): 46 to 51 s each on one H100.", "RPBE relaxation of a bulk crystal, in our DFT code (2 atoms): 8 s on 16 vCPUs (Intel Xeon 6975P-C).", "RPBE relaxation of a bulk crystal, in our DFT code (1 atoms): 5 s on 8 vCPUs (AMD EPYC).", "RPBE single point, in our DFT code, in which at least one calculation stopped for want of memory: 267 s on 16 vCPUs (AMD EPYC).", "RPBE single point, in our DFT code, 3 runs (104 to 181 atoms): 45 to 58 s each on one H100.", "r²SCAN single point, in our DFT code (80 atoms): 160 s on 16 vCPUs (AMD EPYC).", "PBEsol single point, in our DFT code (80 atoms): 122 s on 16 vCPUs (AMD EPYC).", "RPBE single point, in our DFT code (80 atoms): 174 s on 16 vCPUs (Intel Xeon).", "PBEsol single point of a strained bulk crystal, in our DFT code (1 atoms): 26 s on 16 vCPUs (Intel Xeon).", "RPBE single point of a strained bulk crystal, in our DFT code (1 atoms): 11 s on 16 vCPUs (AMD EPYC 9755).", "r²SCAN transmission in our DFT code, 5 runs (323 to 362 atoms): 196 to 219 s each on one H100.", "PBEsol transmission in our DFT code, 2 runs (323 to 362 atoms): 196 to 208 s each on one H100.", "LAK transmission in our DFT code, 2 runs (323 to 362 atoms): 237 to 256 s each on one H100.", "transmission in our DFT code, with no result as it ran out of memory, 2 runs: 150 to 212 s each on one H100.", "PBEsol+SOC transmission in our DFT code, in which at least one calculation stopped for want of memory, 2 runs: 5 to 19 s each on 32 vCPUs (AMD EPYC, Intel Xeon).", "PBEsol+SOC transmission in our DFT code, 2 runs (323 to 362 atoms): 1,934 to 2,003 s each on one H100.", "r²SCAN relaxation of the stack, in our DFT code, 3 runs (180 to 182 atoms): 879 to 2,002 s each on 32 vCPUs (Intel Xeon).", "r²SCAN single point, in our DFT code, 2 runs (181 atoms): 2,131 to 3,580 s each on 32 vCPUs (Intel Xeon)."]}